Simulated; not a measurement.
{"formula": "Ba3Sb2P", "space_group": "P-62m", "property": "infrared spectrum", "method": {"name": "r²SCAN+rVV10, from the harmonic vibrations at Γ and the Born charges, with the response to a field in r²SCAN", "program": "dft", "known_error": "In our tests of r²SCAN on 200 measured infrared and Raman lines of 41 crystals, half of the frequencies were within 1.6% and nine in ten within 7%, soft ones worst, but no intensity was compared with a measurement."}, "notes": ["By symmetry, the optical modes are 4A1′ + 5E″, seen in Raman spectra alone; 3A2″, seen in infrared spectra alone; 6E′, seen in both Raman and infrared spectra; and A1″ + 3A2′, seen in neither.", "Only a few kinds of bond are examined in naming a mode's motion, so it may also stretch others.", "The lines are at their harmonic, transverse frequencies. Stability away from Γ wasn't calculated. Intensities are areas, averaged over directions and for a mole of the formula as it's written. A relative one has the largest as 100, and is null where symmetry forbids the line. Brackets give the direction of the field that is absorbed. Only the main shares of the kinetic energy are given.", "The values leave out spin–orbit coupling.", "The remaining notes are on the crystal's structure and ground state.", "Without spin–orbit coupling, a narrow gap in r²SCAN+rVV10 of a compound of Sb, Te, Hg or Tl can be too wide as well as too narrow.", "With spin–orbit coupling a gap in r²SCAN+rVV10 is usually too narrow, so it needn't be nearer the real one than the gap without."], "values": {"infrared_active_lines": 9, "strongest_line_cm-1": 182, "its_intensity_km_per_mol": 417, "total_intensity_km_per_mol": 1091, "highest_polar_longitudinal_frequency_cm-1": 203, "lines": [{"frequency_cm-1": 57, "symmetry": "E″", "relative_intensity": null, "raman_active": true, "kinetic_energy": "Ba 62%, Sb 37%"}, {"frequency_cm-1": 66, "symmetry": "E′ (⊥ c)", "relative_intensity": 1, "raman_active": true, "kinetic_energy": "Ba 59%, Sb 40%"}, {"frequency_cm-1": 66, "symmetry": "A1″", "relative_intensity": null, "raman_active": false, "kinetic_energy": "Sb 100%", "motion": "shifts Sb₂ groups"}, {"frequency_cm-1": 69, "symmetry": "E″", "relative_intensity": null, "raman_active": true, "kinetic_energy": "Sb 54%, Ba 45%"}, {"frequency_cm-1": 71, "symmetry": "A2′", "relative_intensity": null, "raman_active": false, "kinetic_energy": "Ba 93%"}, {"frequency_cm-1": 79, "symmetry": "A2″ (∥ c)", "relative_intensity": 26, "raman_active": false, "kinetic_energy": "Sb 62%, Ba 34%", "motion": "shifts Sb₂ groups"}, {"frequency_cm-1": 80, "symmetry": "A1′", "relative_intensity": null, "raman_active": true, "kinetic_energy": "Ba 97%"}, {"frequency_cm-1": 82, "symmetry": "E′ (⊥ c)", "relative_intensity": 1, "raman_active": true, "kinetic_energy": "Ba 93%"}, {"frequency_cm-1": 88, "symmetry": "E′ (⊥ c)", "relative_intensity": 0, "raman_active": true, "kinetic_energy": "Ba 80%"}, {"frequency_cm-1": 88, "symmetry": "E″", "relative_intensity": null, "raman_active": true, "kinetic_energy": "Ba 52%, Sb 47%"}, {"frequency_cm-1": 94, "symmetry": "E″", "relative_intensity": null, "raman_active": true, "kinetic_energy": "Sb 61%, Ba 38%", "motion": "turns Sb₂ groups"}, {"frequency_cm-1": 104, "symmetry": "A2′", "relative_intensity": null, "raman_active": false, "kinetic_energy": "Ba 99%"}, {"frequency_cm-1": 105, "symmetry": "A2″ (∥ c)", "relative_intensity": 3, "raman_active": false, "kinetic_energy": "Ba 97%"}, {"frequency_cm-1": 111, "symmetry": "A1′", "relative_intensity": null, "raman_active": true, "kinetic_energy": "Ba 100%"}, {"frequency_cm-1": 112, "symmetry": "E′ (⊥ c)", "relative_intensity": 21, "raman_active": true, "kinetic_energy": "Sb 54%, Ba 45%"}, {"frequency_cm-1": 116, "symmetry": "E′ (⊥ c)", "relative_intensity": 43, "raman_active": true, "kinetic_energy": "Ba 50%, Sb 50%"}, {"frequency_cm-1": 134, "symmetry": "A2″ (∥ c)", "relative_intensity": 65, "raman_active": false, "kinetic_energy": "P 92%", "motion": "shifts P₂ groups"}, {"frequency_cm-1": 159, "symmetry": "A1′", "relative_intensity": null, "raman_active": true, "kinetic_energy": "Sb 97%", "motion": "stretches Sb–Sb"}, {"frequency_cm-1": 159, "symmetry": "A2′", "relative_intensity": null, "raman_active": false, "kinetic_energy": "Sb 92%", "motion": "stretches Sb–Sb"}, {"frequency_cm-1": 163, "symmetry": "E″", "relative_intensity": null, "raman_active": true, "kinetic_energy": "P 97%", "motion": "turns P₂ groups"}, {"frequency_cm-1": 182, "symmetry": "E′ (⊥ c)", "relative_intensity": 100, "raman_active": true, "kinetic_energy": "P 88%", "motion": "shifts P₂ groups"}, {"frequency_cm-1": 374, "symmetry": "A1′", "relative_intensity": null, "raman_active": true, "kinetic_energy": "P 100%", "motion": "stretches P–P"}]}, "structure": {"cell": {"a": 8.974, "c": 6.753}, "sites": [["Ba", "3f", 0.2897, 0, 0], ["Ba", "3g", 0.6623, 0, 0.5], ["Sb", "4h", "1/3", "2/3", 0.2134], ["P", "2e", 0, 0, 0.3303]], "relaxed_in": "r²SCAN+rVV10", "starting_structure": "a calculated one from the Open Quantum Materials Database"}, "ground_state": {"method": "r²SCAN+rVV10", "program": "dft", "energy_above_hull_meV_per_atom": 28, "magnetic_order": "none"}, "notes_on_the_results": {"notes": ["The Born charges, as means over directions and each element's atoms, are 2.25 for Ba, −2.19 for Sb and −2.38 for P."]}, "run_times": {"this_property": ["r²SCAN+rVV10 finite-difference Γ-point phonons with their ground state (12 atoms, 80 k-points): 75 s on 16 vCPUs (AMD EPYC).", "r²SCAN DFPT permittivity and Born charges with their ground state (12 atoms, 80 k-points, 441-point k-mesh for the density and further k-points of its own for the field's response): 3.0 min on 16 vCPUs (AMD EPYC).", "Together these used 68 vCPU-minutes."]}}